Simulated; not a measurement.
{"formula": "Ti5Ru4In", "space_group": "P4/mmm", "property": "electric field gradients and quadrupole couplings", "method": {"name": "r²SCAN", "program": "dft", "known_error": "In our tests on 74 crystals, 83 quadrupole couplings of various elements lay typically 10% from the measured ones, and within 25% four times in five, though small ones can be far off."}, "notes": ["The gradients are for atoms at rest. Vzz is the tensor's principal value of largest size. A coupling is the size of eQVzz/h, for the isotope's tabulated quadrupole moment Q (Stone, IAEA, INDC(NDS)-0833, 2021). A site's number counts its element's sites in the structure's order.", "Spin–orbit coupling is left out, which can move the gradients at and beside In. In our tests it moved some heavy elements' by next to nothing, and Bi's in Bi₂Se₃ by over half."], "values": {"sites": {"Ti1": {"Vzz_1e21_V_per_m2": -0.22, "asymmetry": 0.0, "isotope": "49Ti", "quadrupole_coupling_size_MHz": 1.3, "highest_NQR_line_MHz": 0.278}, "Ti2": {"Vzz_1e21_V_per_m2": -0.61, "asymmetry": 0.0, "isotope": "49Ti", "quadrupole_coupling_size_MHz": 3.62, "highest_NQR_line_MHz": 0.776}, "Ti3": {"Vzz_1e21_V_per_m2": 1.85, "asymmetry": 0.0, "isotope": "49Ti", "quadrupole_coupling_size_MHz": 11.1, "highest_NQR_line_MHz": 2.37}, "Ru1": {"Vzz_1e21_V_per_m2": 0.5, "asymmetry": 0.0, "isotope": "101Ru", "quadrupole_coupling_size_MHz": 5.57, "highest_NQR_line_MHz": 1.67}, "Ru2": {"Vzz_1e21_V_per_m2": 2.31, "asymmetry": 0.0, "isotope": "101Ru", "quadrupole_coupling_size_MHz": 25.7, "highest_NQR_line_MHz": 7.7}, "In": {"Vzz_1e21_V_per_m2": -0.7, "asymmetry": 0.0, "Vzz_axis": "along c", "isotope": "115In", "quadrupole_coupling_size_MHz": 13.1, "highest_NQR_line_MHz": 2.18}}}, "structure": {"cell": {"a": 3.073, "c": 16.217}, "sites": [["Ti", "1a", 0, 0, 0], ["Ti", "2g", 0, 0, 0.1886], ["Ti", "2g", 0, 0, 0.3754], ["Ru", "2h", 0.5, 0.5, 0.094], ["Ru", "2h", 0.5, 0.5, 0.283], ["In", "1d", 0.5, 0.5, 0.5]], "relaxed_in": "r²SCAN", "starting_structure": "a calculated one from the Alexandria database"}, "ground_state": {"method": "r²SCAN", "program": "dft", "energy_above_hull_meV_per_atom": 43, "magnetic_order": "none"}, "notes_on_the_results": {"notes": ["By Löwdin's projections, In's p orbital along the axis of Vzz holds 0.96 electrons, and the two across it 0.83 each on average. These counts move charge from anions to cations, so they compare only between sites with like neighbours, and to about 0.03 electron. In our tests an imbalance of under 0.2 electron followed the gradient poorly.", "At Ti1, Ti2, Ti3, Ru1 and Ru2, a coarser mesh of k-points may change the gradient by up to a quarter, or by 0.04 × 10²¹ V/m² where it is small."]}, "run_times": {"this_property": ["r²SCAN single point with electric field gradients, 2 runs (10 atoms): 9 s (1,350 k-points) and 12 s (2,646 k-points) on 16 vCPUs (AMD EPYC).", "r²SCAN single point (10 atoms, 576 k-points): 33 s on 4 vCPUs (Intel Xeon).", "Together these used 7.8 vCPU-minutes."]}}